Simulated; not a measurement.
{"formula": "YRh2Zn", "space_group": "Fm-3m", "property": "relaxed structure and formation energy", "method": {"name": "r²SCAN", "program": "dft", "known_error": "On alloys and other crystals with few anions or none in our tests, it missed measured formation enthalpies by 0.05 eV per atom and volumes by 1.5% on average. Its competing phases and elements may have used any of our builds. Put on one zero, their energies agreed within 0.13 meV per atom in nine of ten, but about one magnetic run in fifty ended in another state."}, "notes": ["A learned potential took the relaxation's first steps, and DFT finished it. No distortion of lower symmetry was looked for, except any that an order of spins or orbitals brings, so the crystal may be unstable against one.", "The hull is built from a list of measured and predicted phases of these elements, in the same method. Most of those were relaxed by a learned potential and then loosely by DFT, which in a few left the potential's cell as it was.", "In our tests the cohesive energies of 22 transition metals missed by 0.4 eV per atom on average, and a compound carries its elements' errors in proportion.", "The states at the Fermi level are averaged over about 0.1 eV.", "The formation energy is relative to hcp Y (ferromagnetic in r²SCAN, unlike the real metal; the moments lower that metal by about 40 meV per Y atom), fcc Rh and hcp Zn.", "The relaxed crystal is itself among the listed phases, one from the Materials Project."], "values": {"formation_energy_eV_per_atom": -0.651, "energy_above_hull_meV_per_atom": 39, "cohesive_energy_eV_per_atom": 4.77, "band_gap_eV": 0.0, "states_at_fermi_level_per_eV_per_atom": 0.51, "unenhanced_sommerfeld_coefficient_mJ_per_K2_per_mol_of_atoms": 1.21, "density_g_per_cm3": 9.1, "volume_Å3_per_atom": 16.43, "magnetic_order": "none", "dimensions_of_bonding": 3, "is_polar": false, "nearest_neighbours_Å": {"Rh–Zn": 2.77, "Y–Rh": 2.77}, "neighbours": {"Y": "8 Rh at 2.77 Å and 6 Zn at 3.20 Å", "Rh": "4 Zn at 2.77 Å, 4 Y at 2.77 Å and 6 Rh at 3.20 Å", "Zn": "8 Rh at 2.77 Å and 6 Y at 3.20 Å"}, "lowest_mixture_of_other_formulas": [{"formula": "Y2Rh3Zn", "space_group": "R-3m", "share_of_atoms": 0.643, "formation_energy_eV_per_atom": -0.77, "structure_is_by_analogy": true}, {"formula": "Rh3Zn4", "space_group": "R-3", "share_of_atoms": 0.25, "formation_energy_eV_per_atom": -0.451, "structure_is_from": "Alexandria"}, {"formula": "YRh2", "space_group": "Fd-3m", "share_of_atoms": 0.107, "formation_energy_eV_per_atom": -0.774, "structure_is_from": "the Materials Project"}], "energy_above_that_mixture_meV_per_atom": 39}, "structure": {"cell": {"a": 6.406}, "sites": [["Y", "4a", 0, 0, 0], ["Rh", "8c", 0.25, 0.25, 0.25], ["Zn", "4b", 0.5, 0.5, 0.5]], "relaxed_in": "r²SCAN", "before_relaxation": {"source": "a calculated one from the Materials Project", "space_group": "Fm-3m", "cell": {"a": 6.488}, "sites": [["Y", "4a", 0, 0, 0], ["Rh", "8c", 0.25, 0.25, 0.25], ["Zn", "4b", 0.5, 0.5, 0.5]]}}, "notes_on_the_results": {"notes": ["Another structure of this formula, one built by analogy with a form of YRh₂Ge, in space group P6_3/mmc, lies 30 meV per atom below the crystal. That structure has a formation energy of −0.681 eV per atom and 17.0 Å³ per atom, and is listed with 24 atoms in its primitive cell. On its own mesh of k-points, that structure's gap is zero in r²SCAN.", "No lower state came from starting with parallel spins."]}, "run_times": {"relaxation_and_ground_state": ["The learned potential PET-MAD, first guess at the structure, which DFT may not use (4 atoms): 38 s on 4 vCPUs (AMD EPYC).", "r²SCAN single point, 4 runs (4 atoms): from 5 s (8×8×8 k-mesh, light settings) to 7 s (8×8×8 k-mesh, spin-polarised, light settings) on 4 vCPUs (Intel Xeon), summing to 25 s.", "r²SCAN relaxation, 2 runs (4 atoms, 4 steps): 8 s (8×8×8 k-mesh) and 16 s (15×15×15 k-mesh) on 4 vCPUs (Intel Xeon).", "r²SCAN single point with band energies (4 atoms, 9×9×9 k-mesh, bands at 132 k-points): 15 s on 4 vCPUs (Intel Xeon).", "Together these used 6.8 vCPU-minutes."]}}